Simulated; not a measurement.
{"formula": "Ba3SrAl8", "space_group": "R3m", "property": "relaxed structure and formation energy", "method": {"name": "r²SCAN", "program": "dft", "known_error": "On alloys and other crystals with few anions or none in our tests, it missed measured formation enthalpies by 0.05 eV per atom and volumes by 1.5% on average. Its competing phases and elements may have used any of our builds. Put on one zero, their energies agreed within 0.13 meV per atom in nine of ten, but about one magnetic run in fifty ended in another state."}, "notes": ["A learned potential took the relaxation's first steps, and DFT finished it. No distortion of lower symmetry was looked for, except any that an order of spins or orbitals brings, so the crystal may be unstable against one.", "The hull is built from a list of measured and predicted phases of these elements, in the same method. Most of those were relaxed by a learned potential and then loosely by DFT, which in a few left the potential's cell as it was.", "The states at the Fermi level are averaged over about 0.1 eV.", "A label such as Ba1 counts that element's sites, in the structure's order.", "The formation energy is relative to bcc Ba, fcc Sr (ferromagnetic in r²SCAN, unlike the real metal; the moments lower that metal by about 8 meV per Sr atom) and fcc Al.", "Our list of phases has no other structure of this formula, so none was compared."], "structure": {"cell": {"a": 5.968, "c": 29.308}, "sites": [["Ba", "3a", 0, 0, 0], ["Ba", "3a", 0, 0, 0.125], ["Ba", "3a", 0, 0, 0.4996], ["Sr", "3a", 0, 0, 0.6249], ["Al", "3a", 0, 0, 0.3129], ["Al", "3a", 0, 0, 0.8117], ["Al", "9b", 0.1665, 0.8335, 0.8968], ["Al", "9b", 0.1668, 0.8332, 0.3946]], "relaxed_in": "r²SCAN", "before_relaxation": {"source": "a calculated one from the Alexandria database", "space_group": "R3m", "cell": {"a": 5.996, "c": 29.394}, "sites": [["Ba", "3a", 0, 0, 0], ["Ba", "3a", 0, 0, 0.1241], ["Ba", "3a", 0, 0, 0.4995], ["Sr", "3a", 0, 0, 0.6246], ["Al", "3a", 0, 0, 0.3128], ["Al", "3a", 0, 0, 0.8112], ["Al", "9b", 0.1665, 0.8335, 0.8965], ["Al", "9b", 0.167, 0.833, 0.3942]]}}, "values": {"formation_energy_eV_per_atom": -0.242, "energy_above_hull_meV_per_atom": 55, "cohesive_energy_eV_per_atom": 3.3, "band_gap_eV": 0.0, "states_at_fermi_level_per_eV_per_atom": 0.49, "unenhanced_sommerfeld_coefficient_mJ_per_K2_per_mol_of_atoms": 1.16, "density_g_per_cm3": 3.94, "volume_Å3_per_atom": 25.12, "magnetic_order": "none", "dimensions_of_bonding": 3, "is_polar": true, "nearest_neighbours_Å": {"Al–Al": 2.95, "Ba–Al": 3.48, "Sr–Al": 3.48}, "neighbours": {"Ba1": "12 Al (9 at 3.48 and 3 at 3.50 Å), 3 Sr at 3.66 Å and 1 Ba at 3.66 Å", "Ba2": "12 Al (3 at 3.50, 6 at 3.52 and 3 at 3.53 Å) and 4 Ba (3 at 3.65 and 1 at 3.66 Å)", "Ba3": "12 Al (3 at 3.50, 6 at 3.52 and 3 at 3.53 Å), 3 Ba at 3.65 Å and 1 Sr at 3.67 Å", "Sr": "12 Al (3 at 3.48, 6 at 3.49 and 3 at 3.50 Å) and 4 Ba (3 at 3.66 and 1 at 3.67 Å)", "Al1": "6 Al (3 at 2.95 and 3 at 2.98 Å), 3 Ba at 3.50 Å and 3 Sr at 3.50 Å [icosahedron]", "Al2": "6 Al (3 at 3.00 and 3 at 3.03 Å) and 6 Ba at 3.50 Å [icosahedron]", "Al3": "6 Al (3 at 2.98, 2 at 2.99 and 1 at 3.03 Å), 4 Ba (1 at 3.48, 2 at 3.52 and 1 at 3.53 Å) and 2 Sr at 3.49 Å [icosahedron]", "Al4": "6 Al at 2.95 to 3.00 Å, 1 Sr at 3.48 Å and 5 Ba (2 at 3.48, 2 at 3.52 and 1 at 3.53 Å) [icosahedron]"}, "lowest_mixture_of_other_formulas": [{"formula": "Ba21Al40", "space_group": "P31m", "share_of_atoms": 0.607, "formation_energy_eV_per_atom": -0.298, "structure_is_from": "the Materials Project"}, {"formula": "BaSr4Al9", "space_group": "R-3m", "share_of_atoms": 0.292, "formation_energy_eV_per_atom": -0.304, "structure_is_from": "OQMD"}, {"formula": "BaAl4", "space_group": "I4/mmm", "share_of_atoms": 0.102, "formation_energy_eV_per_atom": -0.28, "structure_is_from": "the Materials Project"}], "energy_above_that_mixture_meV_per_atom": 55}, "notes_on_the_results": {"notes": ["No moments survive from a start with parallel spins."]}, "run_times": {"relaxation_and_ground_state": ["The learned potential PET-MAD, first guess at the structure, which DFT may not use (12 atoms): 15 s on 4 vCPUs (AMD EPYC).", "r²SCAN single point, 4 runs (12 atoms): from 8 s (108 k-points, light settings) to 21 s (108 k-points, spin-polarised, light settings) on 4 vCPUs (AMD EPYC), summing to 70 s.", "r²SCAN relaxation (12 atoms, 196 k-points, 4 steps): 8 s on 16 vCPUs (AMD EPYC).", "r²SCAN single point with band energies (12 atoms, 196 k-points, bands at 98 k-points): 11 s on 16 vCPUs (AMD EPYC).", "Together these used 11 vCPU-minutes."]}}